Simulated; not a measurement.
{"formula": "Ba3Co4Ga4", "space_group": "I-42m", "property": "magnetic ground state among collinear orders", "method": {"name": "r²SCAN", "program": "dft", "known_error": "On metals of V to Ni other than oxides and halides in our tests, it told rightly whether a magnet has a net moment or is an antiferromagnet in 82 of 96, made strong magnets' net moments 14% too large on average, and gave moments to 13 of 22 that have no magnetic order. Its competing phases and elements may have used any of our builds. Put on one zero, their energies agreed within 0.13 meV per atom in nine of ten, but about one magnetic run in fifty ended in another state."}, "notes": ["The moments are spins alone, and a site's is that within a sphere whose radius is about 0.4 of its atom's shortest bond.", "r²SCAN puts the magnetic metals Cr, Fe and Co too low in energy beside many of their compounds, so one that has been made can seem unstable, most of all where that element is among its competing phases.", "Plain r²SCAN's moments in the antiferromagnetic metals that we tested were about right where the measured ones are large, but 1 to 2 μB too high where those are about 2 μB or less. Plain r²SCAN also gives moments, small or large, to many metals that have no magnetic order."], "caution": "Some of these results are doubtful; see the notes after them.", "values": {"magnetic_order": "antiferromagnetic", "kind_of_order_is_decided_in_this_method": false, "net_moment_μB_per_formula_unit": 0.0, "site_moments_μB": {"Co": [1.55, -1.55]}, "list_of_orders_from_another_structure_or_filling": [{"order": "spins opposed in none of the Co–Co pairs at 2.40 Å and all at 4.96 Å", "energy_meV_per_magnetic_atom": -39}, {"order": "spins opposed in none of the Co–Co pairs at 2.40 Å and half at 4.96 Å", "energy_meV_per_magnetic_atom": -31}, {"order": "spins opposed in half of the Co–Co pairs at 2.40 Å and half at 4.96 Å", "energy_meV_per_magnetic_atom": -12.0}, {"order": "the ground state's order (spins opposed in 2/3 of the Co–Co pairs at 2.40 Å and 2/3 at 4.96 Å)", "energy_meV_per_magnetic_atom": -10.0}, {"order": "parallel spins (1.2 μB on Co)", "energy_meV_per_magnetic_atom": 0}]}, "structure": {"cell": {"a": 7.691, "c": 8.079}, "sites": [["Ba", "2a", 0, 0, 0], ["Ba", "4c", 0, 0.5, 0], ["Co", "8i", 0.1083, 0.1083, 0.3783], ["Ga", "8i", 0.1987, 0.1987, 0.7017]], "relaxed_in": "r²SCAN", "starting_structure": "a calculated one from the Alexandria database"}, "ground_state": {"method": "r²SCAN", "program": "dft", "energy_above_hull_meV_per_atom": 229}, "notes_on_the_results": {"notes": ["By their coarse meshes of k-points, the list's energies can be several meV off.", "The runs in the list of orders had another structure, spin state or filling of the orbitals than the ground state, so their energies don't measure the coupling of its spins.", "The crystal's relaxation began in space group I-43m with 11 atoms in the primitive cell, and didn't keep that symmetry.", "The magnetic order is undecided, since the lowest states are too close to rank with confidence. One of them has a net moment of 2.5 μB per formula unit, and the values are for another. Spins are parallel out to 2.36 Å, and opposed in all of the Co–Co pairs at 2.58 Å. The spins form alternating (001) layers, 2.1 Å apart. In the usual cubic axes of the undistorted crystal, they are (100) layers.", "This is the lowest state found from eight collinear starts. The list's distances and energies, per Co, are from rougher runs with fewer k-points, on the structure to which parallel spins first relaxed. With the two compared states relaxed and with the full k-points, this state lies 45 meV per Co below parallel spins. The order that is lowest in the list ends 9.6 meV per Co above this one. It seems to lack the change of structure that this one has. So that difference may be no coupling of the spins, and the pattern of the opposed spins is in doubt. The list leaves out further states, from +22 up.", "This order ends lower than in the list, after a relaxation that strains the crystal by up to 3.9% and shifts atoms by up to 0.10 Å.", "Parallel spins gain 26 meV per Co by a distortion that changes the crystal's symmetry, to which an opposed order led, and the comparison allows for that."]}}